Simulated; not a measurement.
{"formula": "Sr2SnS4", "space_group": "Ama2", "property": "point defect", "of": {"defect": "N on S's site", "site": ["S", "4b", 0.25, 0.0701, 0.8145]}, "method": {"name": "HSE06 supercell at one k-point, with the atoms held where r²SCAN+rVV10 left them after a search in PBEsol, and corrected for its size", "program": "VASP 6.6.1, with our DFT code for the band gap and the permittivities, and pydefect 0.10.1 for the correction"}, "notes": ["Charges from +3 to −1 were calculated, in a supercell of 56 atoms whose images lie 12.3 Å apart. There, at one mean-value k-point, away from Γ, VASP relaxed 21 defect structures with PBEsol, and then, with r²SCAN+rVV10, the best at each charge that the defect held. A relaxation stops, often at its first step in the second functional, once it is predicted to gain under 4 meV more in the first or 8 meV in the second, and that gain is counted. One that runs out of steps may have up to 50 meV left. The size correction (after Kumagai and Oba) uses a static permittivity of 10.5 to 11.2 by axis. Of three sites it is on the one that is lowest at a charge of −1, by 0.18 and 0.49 eV in PBEsol. Its other charges were started only there, and on another site its levels may differ.", "The remaining notes are on the crystal's structure and ground state.", "The gap in r²SCAN+rVV10 is typically 20 to 30% too narrow, by our tests."], "caution": "Some of these results are doubtful; see the notes after them.", "structure": {"cell": {"a": 9.981, "b": 10.312, "c": 7.269}, "sites": [["Sr", "4a", 0, 0, 0], ["Sr", "4b", 0.25, 0.1912, 0.4607], ["Sn", "4b", 0.25, 0.2773, 0.9725], ["S", "4b", 0.25, 0.0701, 0.8145], ["S", "4b", 0.25, 0.4396, 0.7378], ["S", "8c", 0.0546, 0.2742, 0.1646]], "relaxed_in": "r²SCAN+rVV10", "starting_structure": "a measured one from the Crystallography Open Database"}, "values": {"host_band_gap_eV": 3.61, "stable_charges": null, "transition_levels": [{"charges": "+2/0", "above_valence_band_eV": null, "below_conduction_band_eV": null}, {"charges": "0/-1", "above_valence_band_eV": 1.52, "below_conduction_band_eV": 2.09}]}, "ground_state": {"method": "r²SCAN+rVV10", "program": "our DFT code", "energy_above_hull_meV_per_atom": 20, "magnetic_order": "none"}, "notes_on_the_results": {"notes": ["VASP then ran HSE06 on four of the defect's structures and on the perfect cell, with the atoms held. Those are the states that were stable in r²SCAN or might become so, and the hybrid hasn't tested any other charge. The valence-band top is the perfect cell's highest level, moved by r²SCAN's step from its k-point to the true top, and the gap of 3.6 eV is HSE06's by our DFT code. These values leave out spin–orbit coupling, which narrows the ground state's gap by 0.02 eV.", "The study in r²SCAN has these doubts. The closed shell at a charge of +1 came out unstable beside a stable open one, from whose structure it wasn't started. So a lower form or spin of it may have been missed, and its energy and levels aren't settled. The hybrid ran only on its structures, so a level beside a charge of +1 isn't settled here either.", "As the Fermi level rises through the gap, the defect's charge seems to go from +2 to 0, then −1. (+2/0) isn't settled, and came out 0.94 eV above the valence-band top and 2.67 eV below the conduction-band bottom. It takes more than one electron at once (negative U), and there the charge +1 lies 0.37 eV higher. (0/−1) lies 1.52 eV above the valence-band top and 2.09 eV below the conduction-band bottom.", "Counting from the valence-band top, the study from r²SCAN+rVV10's energies, in the same gap, has (+2/0) at 0.84 eV; (0/−1) at 1.48 eV. Not all of that study's levels are settled.", "At a charge of −1, it has 1 Sn at 2.01 Å and 3 Sr at 2.47 to 2.54 Å, where S had 1 Sn at 2.43 Å and 3 Sr at 2.86 to 2.93 Å, and lies 0.3 Å off the site. At a charge of 0, with one unpaired electron and 83% of the atoms' spin on one N, it has 1 Sn at 2.07 Å and 3 Sr at 2.59 to 2.77 Å, where S had 1 Sn at 2.43 Å and 3 Sr at 2.86 to 2.93 Å, and lies 0.4 Å off the site. At a charge of +2, with one unpaired electron and 90% of the atoms' spin on one N and one S, it has 1 S at 1.62 Å and 2 Sr at 2.60 Å, where S had 1 Sn at 2.43 Å and 3 Sr at 2.86 to 2.93 Å (of which 1 Sr is now 4.99 Å away and 1 Sn is now 4.52 Å away), and lies 2.2 Å off the site, and one Sn atom has moved 1.1 Å away from the defect's site.", "At a charge of +2, HSE06 leaves a force of 1.1 eV/Å, net of any in the perfect cell, on an atom, so that state might gain up to some tenths of an eV by relaxing.", "At a charge of +2 it has moved so far that it is really an interstitial beside a vacancy. Only the nearest neighbours are listed, so longer bonds may be left out.", "HSE06 often makes so wide a gap too narrow, by a few tenths of an eV or, in the widest, by over 2 eV, so levels may lie further from one edge or both than is given, and one just inside the true gap may be missed."], "on_the_method": {"known_error": "Only two deep acceptors' levels were checked, which were 0.06 and 0.13 eV deeper than measured."}}, "run_times": {"this_property": ["Our DFT code, r²SCAN single point, 2 runs (14 atoms): 14 s (32 k-points) and 26 s (108 k-points) on 4 vCPUs (AMD EPYC).", "Our DFT code, r²SCAN single point with band energies (14 atoms, 32 k-points, bands at 55 k-points): 16 s on 16 vCPUs (AMD EPYC).", "Our DFT code, r²SCAN single point with band energies (14 atoms, 32 k-points, bands at 15 k-points): 21 s on 4 vCPUs (AMD EPYC).", "Our DFT code, HSE06 single point with band energies (14 atoms, 18 k-points, bands at 2 k-points): 54 s on 16 vCPUs (AMD EPYC).", "Our DFT code, r²SCAN single point with band energies (14 atoms, 63 k-points, bands at 4 k-points): 15 s on 4 vCPUs (AMD EPYC).", "Our DFT code, r²SCAN DFPT Γ-point phonons, permittivity and Born charges with their ground state (14 atoms, 32 k-points, further k-points of its own for the field's response): 35 s on 16 vCPUs (AMD EPYC).", "pydefect, finite-size charge corrections, 26 runs: 2 to 3 s each on 4 vCPUs, summing to 59 s.", "Its runs, timed or not, include those on the perfect crystal, and the semilocal search for the defect's structures."]}}